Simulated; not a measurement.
{"formula": "C2H16N4O18P2U2", "space_group": "P-1", "property": "refractive index and optical absorption", "method": {"name": "r²SCAN+rVV10 by independent particles, moved to HSE06's gap, without excitons, local fields, phonons or spin–orbit coupling", "program": "dft", "known_error": "In our tests on 54 crystals with direct gaps over 1.2 eV, it missed the refractive index measured below the gap by 3% on average, while Abbe numbers were about a quarter too high, and absorption near the edge was often only half the measured."}, "notes": ["The nitrate ion also absorbs light near 4.1 eV, by an excitation within the ion, which a band gap leaves out (in water at 303 nm: Holliman et al., 2017, Sci. Rep. 7, 11105).", "The onsets share the error of HSE06's gap.", "Coordinates of k are in the reciprocal axes of the conventional cell.", "The remaining notes are on the crystal's structure and ground state.", "Where empty 5f levels set the gap, that in r²SCAN+rVV10 can be far narrower than a hybrid functional's, and we haven't tested it against measurement.", "With spin–orbit coupling a gap in r²SCAN+rVV10 is usually too narrow, so it needn't be nearer the real one than the gap without."], "caution": "Some of these results are doubtful; see the notes after them.", "structure": {"cell": {"a": 7.045, "b": 7.419, "c": 9.504, "alpha": 108.5, "beta": 99.3, "gamma": 102.04}, "sites": [["N", "2i", 0.0135, 0.2882, 0.1984], ["N", "2i", 0.3687, 0.2294, 0.9435], ["H", "2i", 0.2831, 0.2146, 1.0184], ["H", "2i", 0.2792, 0.2238, 0.8442], ["H", "2i", 0.3438, 0.4106, 0.5367], ["H", "2i", 0.3378, 0.6069, 0.0303], ["H", "2i", 0.4114, 0.0889, 0.2516], ["H", "2i", 0.3715, 0.8116, 0.7403], ["H", "2i", 0.4249, 0.1072, 0.9123], ["H", "2i", 0.4267, 0.556, 0.8629], ["U", "2i", 0.1491, 0.7256, 0.3252], ["C", "2i", 0.4664, 0.5838, 0.9847], ["P", "2i", 0.3227, 0.2347, 0.5663], ["O", "2i", 0.0421, 0.8902, 0.851], ["O", "2i", 0.0928, 0.7213, 0.134], ["O", "2i", 0.1021, 0.6045, 0.7618], ["O", "2i", 0.158, 0.2204, 0.6532], ["O", "2i", 0.1944, 0.3843, 0.2154], ["O", "2i", 0.1995, 0.7244, 0.5151], ["O", "2i", 0.2674, 0.0668, 0.4109], ["O", "2i", 0.481, 0.7509, 0.33], ["O", "2i", 0.5026, 0.1064, 0.1875]], "relaxed_in": "r²SCAN+rVV10", "starting_structure": "a measured one from the Crystallography Open Database"}, "values": {"refractive_index_at_long_wavelengths": 1.67, "electronic_permittivity": 2.79, "refractive_index_at_589_nm": 1.69, "refractive_index_at_589_nm_by_polarisation": {"at 38° from c": 1.67, "at 19° from a": 1.69, "at 48° from b": 1.71}, "birefringence_at_long_wavelengths": 0.032, "birefringence_at_589_nm": 0.038, "abbe_number": 42, "onset_of_direct_absorption_at_1_per_μm_eV": 4.76, "onset_above_band_gap_eV": 0.03, "onset_of_direct_absorption_at_10_per_μm_eV": 4.93, "direct_absorption_at_589_nm_per_μm": 0, "efficiency_of_an_ideal_solar_cell_0.5_μm_thick_by_direct_absorption_percent": 0.0}, "ground_state": {"method": "r²SCAN+rVV10", "program": "dft", "energy_above_hull_meV_per_atom": 290, "magnetic_order": "none"}, "notes_on_the_results": {"notes": ["Every transition is moved up by 1.83 eV, which makes the least direct gap 4.73 eV, as in HSE06. That is also its band gap.", "The transition across r²SCAN+rVV10's least direct gap, at a point near k = (0.17, −0.39, 0.06), is forbidden or nearly so: its Kane energy 2|p|²/m is under 0.01 eV. The first transition at that point whose mean Kane energy is 1 eV or more lies 2.93 eV higher.", "Some polarisation reaches 1 per μm at 4.73 eV, and at 5.19 eV all of them do, a spread of 0.46 eV.", "Up to 12 eV, the mean ε₂, smoothed, has 5 peaks, of which the lowest in energy and the most prominent are 1.2 at 5.3 eV, 0.90 at 6.5 eV, 2.9 at 7.7 eV and 1.7 at 9.5 eV.", "Local fields would lower the index and the absorption most for light polarised perpendicular to its chains. With an empty 5f shell, the real absorption can begin far under HSE06's gap. UO₃'s begins about 1 eV under it (Wei et al., Chem. Sci. 16, 6744, 2025), and uranyl salts absorb from 2.5 eV (Skrodzki et al., Sci. Rep. 8, 11629, 2018), though our HSE06 gives UO₂F₂ a gap of 5.0 eV. If p, d or f levels of uranium form a band edge, spin–orbit coupling mixes them, which can brighten a weak or forbidden transition, though not one that parity forbids, and can shrink the spread between polarisations. r²SCAN+rVV10 misplaces the f levels of uranium, so the transitions from or to them are unreliable.", "Spin–orbit coupling, which is left out, narrows the least direct gap by 0.23 eV, and may move the onsets by as much.", "A uranyl group also absorbs light from about 2.5 eV (Skrodzki et al., 2018, Sci. Rep. 8, 11629), by an excitation within the group, which a band gap leaves out.", "The remaining notes are on the crystal's structure and ground state.", "Its volume ends 5% smaller than in the measured structure from which it began. The calculation leaves out thermal and zero-point expansion."]}, "run_times": {"this_property": ["HSE06 single point with band energies (44 atoms, 36 k-points, bands at 2 k-points): 4.1 min on 32 vCPUs (AMD EPYC).", "r²SCAN+rVV10 single point with independent-particle optics, 2 runs (44 atoms, 45 k-points): 52 s (1 k-point for the optics, 86 empty bands) and 7.7 min (132 empty bands) on 16 vCPUs (AMD EPYC).", "Together these used 4.5 vCPU-hours."]}}